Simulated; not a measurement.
{"formula": "Hg3S2Cl2", "space_group": "I2_13", "property": "surface energy and band edges", "of": {"face": "(1 0 0)", "terminations": ["2 Cl, with 2 Hg at 0.12 Å beneath it as cut", "Hg, with 2 S at 0.32 Å beneath it as cut"]}, "method": {"name": "r²SCAN+rVV10 on a slab, with HSE06 for the band edges that are marked so", "program": "dft", "known_error": "In our tests on ten faces, ionisation energies were on average 0.4 eV off in HSE06 and 0.8 in r²SCAN, and up to 1.1 and 1.7 too low (MgO), and seven faces' affinities 0.3 and 0.4 eV off on average, and up to 0.9 and 1.2; the surface energy is untested."}, "notes": ["The band edges are the crystal's own, and leave out the face's states in the gap, which either side may hold.", "The slab's two sides differ, so its energy and stress are their means, and any pair of numbers is in the order of the terminations.", "The slab is bare and stoichiometric. A learned potential (PET-OMat) chose its cut and starting positions, from which r²SCAN+rVV10 relaxed it, with its middle held. A reconstruction may have been missed.", "The values leave out spin–orbit coupling.", "The remaining notes are on the crystal's structure and ground state.", "The gap in r²SCAN+rVV10 is typically 20 to 30% too narrow, by our tests."], "caution": "Some of these results are doubtful; see the notes after them.", "structure": {"cell": {"a": 8.941}, "sites": [["Hg", "12b", 0.3032, 0, 0.25], ["S", "8a", 0.2681, 0.2681, 0.2681], ["Cl", "8a", 0.0131, 0.0131, 0.0131]], "relaxed_in": "r²SCAN+rVV10", "starting_structure": "a measured one from the Crystallography Open Database", "slab": {"atoms": 70, "thickness_A": 22.4, "surface_cell": {"a": 8.94, "b": 8.94, "gamma": 90.0}}}, "values": {"mean_surface_energy_J_per_m2": 0.4, "ionisation_energy_eV": [7.38, 6.47], "electron_affinity_eV": [4.95, 4.05], "ionisation_energy_hse06_eV": [7.81, 6.85], "electron_affinity_hse06_eV": [4.66, 3.7], "filled_surface_states_above_valence_top_eV": 0.82, "mean_tensile_surface_stress_averaged_over_directions_N_per_m": 0.0, "outer_atoms_move_out_from_slab_middle_A": [{"Cl": 0.18}, {"Hg": -0.35}]}, "ground_state": {"method": "r²SCAN+rVV10", "program": "dft", "energy_above_hull_meV_per_atom": 0, "magnetic_order": "none"}, "notes_on_the_results": {"notes": ["Relaxing moves Hg atoms by up to 1.2 Å, so the values are of a face that has rearranged, and may no longer end as it was cut.", "The cut breaks 5.0 Hg–Cl (2.87 Å) and 2.5 Hg–S (2.42 Å) bonds per nm², besides 5.0 Hg–Cl (3.35 Å) contacts, for the two new faces together.", "Another cut of this face gives 0.41 J/m².", "The remaining notes are on the crystal's structure and ground state.", "Only estimates put some other structures of this formula higher, so one may still be lower. They rest on stored DFT results in the DFT code's r²SCAN, shifted by a fit to the scale of the DFT code's r²SCAN+rVV10. Only the shift depends on structures that a learned potential relaxed."]}, "run_times": {"this_property": ["The learned potential PET-OMat, first guess at the structure, which DFT may not use (14 atoms): 12 s on 4 vCPUs (Intel Xeon).", "The learned potential PET-OMat, screening and relaxations of candidate slabs, 3 runs (at most 128 atoms): from 97 s (1 face) to 4.9 min (9 faces) on 16 vCPUs, summing to 8.3 min.", "r²SCAN+rVV10 single point, 17 runs: from 12 s (42 atoms, 4 k-points, cell with vacuum) to 7.3 min (84 atoms, 28 k-points, cell with vacuum) on 16 vCPUs, summing to 31 min.", "r²SCAN+rVV10 single point, 4 runs: from 11 s (14 atoms, 54 k-points) to 1.7 min (56 atoms, 6 k-points, cell with vacuum) on 4 vCPUs, summing to 3.7 min.", "r²SCAN+rVV10 relaxation in a fixed cell, 7 runs (cell with vacuum): from 32 s (70 atoms, 4 k-points, 6 steps) to 5.8 min (84 atoms, 6 k-points, 12 steps) on 16 vCPUs, summing to 16 min.", "r²SCAN+rVV10 single point with band energies, 4 runs (cell with vacuum): from 79 s (70 atoms, 9 k-points, bands at 20 k-points) to 4.6 min (84 atoms, 6 k-points, bands at 17 k-points) on 16 vCPUs, summing to 13 min.", "r²SCAN+rVV10 single point with band energies (14 atoms, 3×3×3 k-mesh, bands at 1 k-point): 9 s on 4 vCPUs (Intel Xeon).", "HSE06 single point with band energies (14 atoms, 3×3×3 k-mesh, bands at 2 k-points): 24 s on 16 vCPUs (Intel Xeon).", "HSE06 single point, 2 runs (42 atoms, 4 k-points, cell with vacuum): 93 s to 1.9 min each on 16 vCPUs (Intel Xeon).", "r²SCAN+rVV10 relaxation in a fixed cell (56 atoms, 4 k-points, cell with vacuum, 9 steps): 74 s on 16 vCPUs (AMD EPYC).", "Together these used 20 vCPU-hours.", "These runs were for 5 cuts of its faces together."]}}